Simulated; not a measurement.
{"formula": "CaAgCoF6", "space_group": "Cc", "property": "lattice thermal conductivity", "of": {"temperature_K": 300}, "method": {"name": "harmonic phonons by finite displacements in r²SCAN+U", "program": "Our DFT code for the forces and phonopy 4.13 for the interpolation, with our own scripts for the force constants and sums", "known_error": "In our tests of r²SCAN, 11 of 136 crystals with a measured structure had an imaginary mode, and in 7 crystals whose lowest mode was at 20i to 73i cm⁻¹, VASP's lay within 9 cm⁻¹ of it."}, "notes": ["Wavevectors q are in the reciprocal axes of the conventional cell.", "The remaining notes are on the crystal's structure and ground state.", "The crystal's structure is within 0.1 Å of space group P-31c.", "In our tests on five chlorides and bromides, the gap in r²SCAN with a U was up to 1.5 eV too narrow. We have tested no fluoride, whose gap may be several eV too narrow.", "r²SCAN+U can choose the wrong magnetic order, or give one to a crystal that really has none.", "With a U, an order of the d orbitals can distort a crystal far more than it really does."], "caution": "Some of these results are doubtful; see the notes after them.", "structure": {"cell": {"a": 5.689, "b": 9.86, "c": 9.174, "beta": 90.19}, "sites": [["Ag", "4a", 0, 0.0006, 0], ["Ca", "4a", 0.0036, 0.3358, 0.7499], ["Co", "4a", 0.0014, 0.3318, 0.2495], ["F", "4a", 0.1364, 0.4783, 0.1337], ["F", "4a", 0.1504, 0.1914, 0.1375], ["F", "4a", 0.2174, 0.1724, 0.6364], ["F", "4a", 0.2861, 0.327, 0.3617], ["F", "4a", 0.3503, 0.3092, 0.8657], ["F", "4a", 0.3631, 0.0244, 0.8618]], "relaxed_in": "r²SCAN+U (U = 2.3 eV on Co)", "starting_structure": "a calculated one from the Alexandria database"}, "values": {"conductivity_W_per_m_K": null}, "ground_state": {"method": "r²SCAN+U", "program": "our DFT code", "energy_above_hull_meV_per_atom": 69, "magnetic_order": "antiferromagnetic"}, "notes_on_the_results": {"notes": ["No conductivity was calculated, since the Boltzmann equation needs every phonon to be real.", "There are imaginary modes at 2 of the 6 wavevectors that were calculated. The lowest calculated mode is 17i cm⁻¹ at q = (1/2, 1/2, 0). It has 37% of its kinetic energy on Ca, 37% on Ag and 26% on F. Ca moves furthest. So the crystal would probably distort at 0 K, unless zero-point motion prevents it. Heat can make such a structure stable, which harmonic phonons can't show.", "Its d or f orbitals are ordered, and how its modes split depends on which of their states the search found.", "The remaining notes are on the crystal's structure and ground state.", "The crystal's relaxation began in space group P-31c with 18 atoms in the primitive cell, and didn't keep that symmetry."]}, "run_times": {"this_property": ["Our DFT code, r²SCAN+U single point, 244 runs (spin-polarised): from 59 s (18 atoms, 240 k-points) to 16 min (36 atoms, 120 k-points) on 16 vCPUs, summing to 18 h.", "Our DFT code, PBEsol+U single point, 4 runs (18 atoms, spin-polarised): from 30 s (24 k-points, light settings) to 98 s (45 k-points) on 4 vCPUs (Intel Xeon), summing to 4.1 min.", "Our DFT code, PBEsol+U single point (18 atoms, 192 k-points, spin-polarised): 70 s on 16 vCPUs (Intel Xeon).", "Our DFT code, PBEsol+U search for the lowest filling of the orbitals, 2 runs (18 atoms, 12 k-points, spin-polarised, light settings): 70 s to 3.2 min each on 4 vCPUs (Intel Xeon).", "Our DFT code, PBEsol+U relaxation, 2 runs (18 atoms, spin-polarised): 74 s (75 k-points, 12 steps) and 89 s (160 k-points, 2 steps) on 16 vCPUs.", "Our DFT code, PBEsol+U single point with band energies, 2 runs (18 atoms, 160 k-points, spin-polarised): 69 s (bands at 31 k-points) and 2.5 min (bands at 252 k-points) on 16 vCPUs (Intel Xeon).", "Our DFT code, PBEsol+U DFPT permittivity and Born charges with their ground state (18 atoms, 160 k-points, 320-point k-mesh for the field's response in a reduced basis, spin-polarised): 10 min on 32 vCPUs (Intel Xeon).", "phonopy, phonon spectrum and thermal properties from given force constants (18 atoms): 10 s on 4 vCPUs (AMD EPYC).", "phonopy, phonon density of states from given force constants (18 atoms): 5 s on 4 vCPUs (AMD EPYC).", "Together these used 297 vCPU-hours."]}}